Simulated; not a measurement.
{"formula": "PtAgZn2", "space_group": "Pmmm", "property": "plasma frequency and Fermi velocity", "method": {"name": "r²SCAN", "program": "The DFT code and BoltzTraP2 26.3.1", "known_error": "In our tests on 28 metals, its plasma frequencies missed the measured ones by 13% in the median and were mostly too high, most of all in the magnets Fe and FeSn, at 1.7 and 2.6 times the measured."}, "notes": ["BoltzTraP2 interpolated the bands from 539 irreducible k-points. The sums over the Fermi surface are at 300 K, without spin–orbit coupling. The plasma frequency is Drude's, unscreened. All electrons are taken to have one mean free path λ, which isn't calculated. Correlations that make electrons heavier are left out."], "caution": "The crystal's structure or ground state is in some doubt; see the notes after the results.", "structure": {"cell": {"a": 2.843, "b": 3.552, "c": 5.892}, "sites": [["Pt", "1a", 0, 0, 0], ["Ag", "1c", 0, 0, 0.5], ["Zn", "2t", 0.5, 0.5, 0.234]], "relaxed_in": "r²SCAN", "starting_structure": "a calculated one from the Alexandria database"}, "values": {"plasma_frequency_eV": 7.68, "rms_fermi_velocity_1e5_m_per_s": 11.1, "resistivity_times_mean_free_path_1e-16_ohm_m2": 9.53, "lowest_plasma_frequency_eV": 6.85, "highest_plasma_frequency_eV": 8.42, "resistivity_times_mean_free_path_along_best_axis_1e-16_ohm_m2": 8.36, "resistivity_times_mean_free_path_along_worst_axis_1e-16_ohm_m2": 11.6}, "ground_state": {"method": "r²SCAN", "program": "dft", "energy_above_hull_meV_per_atom": 54, "magnetic_order": "none"}, "notes_on_the_results": {"notes": ["The plasma frequency is 8.42 eV along b, 7.69 along c and 6.85 along a, with a root mean square of 7.68. On their own k-mesh, these sums have 0.27 states per eV and atom at the Fermi level.", "The resistivity times λ is 8.36 × 10⁻¹⁶ Ω m² along b, 9.17 along c and 11.6 along a, with a harmonic mean of 9.53.", "The remaining notes are on the crystal's structure and ground state.", "Another structure of this formula, one built by analogy in space group Fm-3m, lies 16 meV per atom below the crystal."]}, "run_times": {"this_property": ["r²SCAN single point with band energies, 3 runs (4 atoms, 720 k-points): from 7 s (bands at 216 k-points) to 17 s (bands at 320 k-points) on 4 vCPUs, summing to 34 s.", "BoltzTraP2, band interpolation and Boltzmann transport, 2 runs (4 atoms, 4 bands): 7 s (216 irreducible k-points) and 8 s (539 irreducible k-points) on 4 vCPUs (AMD EPYC).", "Together these used 3.3 vCPU-minutes."]}}